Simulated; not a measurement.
{"formula": "Cs2TeBr6", "space_group": "Fm-3m", "property": "an insulator's quasiparticle gap, as photoemission measures it", "method": {"name": "G₀W₀, starting from the crystal as relaxed in r²SCAN+rVV10", "program": "dft", "settings": {"start": "HSE06"}, "as_run": ["G₀W₀ from HSE06, by the DFT code, on the structure that r²SCAN+rVV10 relaxed in the DFT code, with the screening's full dependence on frequency and without spin–orbit coupling or phonons."], "by_quantity": ["band gap, least direct gap: G₀W₀ from HSE06"], "in_general": "One step of many-body perturbation theory corrects a starting functional's band edges for screened exchange and correlation. Excitons, phonons and spin–orbit coupling, which usually lower absorption edges, are left out. Started from r²SCAN it averaged 0.1 eV above 24 simple solids' measured gaps, and started from HSE06 0.3, scattering by 0.2. From r²SCAN, shallow filled d levels left gaps too narrow, by 1.4 eV in CuCl and 0.5 in ZnO, probably partly because our basis is incomplete. The DFT code calculates the quasiparticle levels. Our own scripts extrapolate them in plane waves and k-points, interpolate the corrections onto the crystal's denser bands, and for heavy atoms may estimate spin–orbit coupling from its effect in r²SCAN."}, "notes": ["G₀W₀ from HSE06, by the DFT code, on the structure that r²SCAN+rVV10 relaxed in the DFT code, with the screening's full dependence on frequency and without spin–orbit coupling or phonons."], "caution": "Some of these results are doubtful; see the notes after them.", "structure": {"cell": {"a": 10.866}, "sites": [["Cs", "8c", 0.25, 0.25, 0.25], ["Te", "4a", 0, 0, 0], ["Br", "24e", 0.2499, 0, 0]], "relaxed_in": "r²SCAN+rVV10", "starting_structure": "a measured one from the Crystallography Open Database"}, "values": {"band_gap_by_G₀W₀_from_HSE06_in_eV": 3.51, "least_direct_gap_by_G₀W₀_from_HSE06_in_eV": 3.84, "excess_of_the_least_direct_gap_over_the_band_gap_by_G₀W₀_from_HSE06_in_eV": 0.33}, "notes_on_the_results": {"notes": ["Band gap by G₀W₀: 3.51 eV, indirect, from W to L. The least direct gap is 3.84 eV, at L.", "In HSE06, G₀W₀'s two edge states lie 2.51 eV apart. With bare exact exchange in place of HSE06's exchange and correlation they would lie 7.2 eV apart, so screening takes back 3.7 eV. The quasiparticles' weights Z are 0.80 at the top and 0.81 at the bottom.", "Convergence: 16 k-points, with the screening and the empty bands cut off at 100 eV, give an unconverged 3.44 eV. Extrapolating the mesh, from 8 and 16 points, changes that by 0.00 eV. Extrapolating the basis, by runs with harder PAW files and cutoffs of up to 260 eV on a coarser mesh, from r²SCAN, and by a remainder that is fitted to higher cutoffs in small cells, changes it by +0.06 eV. An edge lies between the mesh's points, where the correction is interpolated. The numerical error is about ±0.07 eV, mostly from the basis.", "Spin–orbit coupling narrows r²SCAN's gap by 0.09 eV."], "on_the_method": {"caveats": ["An edge lies between the mesh's points, where the correction is interpolated. The numerical error is about ±0.07 eV, mostly from the basis."], "uncertainty_of_the_calculation": {"band gap": "0.07 eV"}}}, "run_times": {"this_calculation": ["G₀W₀@HSE06 quasiparticle energies with their ground state, 2 runs (9 atoms, 766 bands, 100 eV screening cutoff): 19 min (2×2×2 k-mesh) and 26 min (16 k-points) on 4 vCPUs (Intel Xeon).", "G₀W₀@r²SCAN quasiparticle energies with their ground state, 3 runs (9 atoms, 1 k-point): from 38 s (766 bands, 100 eV screening cutoff) to 3.0 min (1,612 bands, 165 eV screening cutoff) on 4 vCPUs (Intel Xeon), summing to 4.9 min.", "G₀W₀@r²SCAN quasiparticle energies with their ground state (9 atoms, 1 k-point, 3,122 bands, 260 eV screening cutoff): 2.4 min on 16 vCPUs (AMD EPYC).", "r²SCAN+rVV10 single point with band energies (9 atoms, 3×3×3 k-mesh, bands at 1 k-point): 8 s on 4 vCPUs (Intel Xeon).", "r²SCAN single point, 2 runs (9 atoms): 4 s (3×3×3 k-mesh) and 6 s (5×5×5 k-mesh) on 4 vCPUs (Intel Xeon).", "r²SCAN single point with band energies, 2 runs (9 atoms, 3×3×3 k-mesh): 6 s (bands at 13 k-points) and 7 s (bands at 22 k-points) on 4 vCPUs (Intel Xeon).", "r²SCAN+SOC single point with band energies (9 atoms, 3×3×3 k-mesh, with a search for the band edges over many further k-points): 64 s on 16 vCPUs (Intel Xeon).", "Together these used 4.3 vCPU-hours."]}}